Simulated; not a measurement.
{"formula": "Bi12CoO20", "space_group": "I23", "property": "effective masses", "method": {"name": "r²SCAN+U without spin–orbit coupling or phonons, as the bare bands' conductivity masses, averaged over each edge's carriers at 300 K", "program": "The DFT code and BoltzTraP2 26.3.1"}, "notes": ["The distance to the next band is the least at one k-point, among the states within 0.1 eV of the edge.", "A density-of-states mass is that of one band with both spins which would hold as many carriers.", "The moments are held in their order, which a real crystal may have lost at 300 K. Another order, even of nearly the same energy, can halve or double a heavy mass.", "These masses can depend strongly on the U, and with the same U two codes differed by a quarter in one of our tests. Real carriers in such a crystal may hop as small polarons, which are left out.", "The remaining notes are on the crystal's structure and ground state.", "In our tests on oxides, the gap in r²SCAN with a U missed measured ones by 0.5 eV on average, and was about as often too wide as too narrow.", "r²SCAN+U can choose the wrong magnetic order, or give one to a crystal that really has none."], "caution": "Some of these results are doubtful; see the notes after them.", "structure": {"cell": {"a": 10.189}, "sites": [["Bi", "24f", 0.0164, 0.1765, 0.6817], ["Co", "2a", 0, 0, 0], ["O", "8c", 0.1023, 0.1023, 0.1023], ["O", "8c", 0.3043, 0.3043, 0.3043], ["O", "24f", 0.012, 0.3671, 0.2519]], "relaxed_in": "r²SCAN+U (U = 2.3 eV on Co)", "starting_structure": "a calculated one from the Materials Project"}, "values": {"electron_mass_mₑ": 3.7, "electron_density_of_states_mass_mₑ": 2.8, "effective_density_of_conduction_states_at_300_K_per_cm3": 1.2e+20, "conduction_bottom_at": "Γ", "distance_to_the_next_conduction_band_of_its_spin_eV": 0.0, "distance_to_the_conduction_bottom_of_the_other_spin_eV": 1.3, "hole_mass_mₑ": 1.4, "hole_density_of_states_mass_mₑ": 1.7, "effective_density_of_valence_states_at_300_K_per_cm3": 5.4e+19, "valence_top_at": "Γ", "distance_to_the_next_valence_band_of_its_spin_eV": 0.0, "distance_to_the_valence_top_of_the_other_spin_eV": 0.24}, "ground_state": {"method": "r²SCAN+U", "program": "dft", "energy_above_hull_meV_per_atom": 14, "magnetic_order": "ferromagnetic", "kind_of_order_is_decided_in_this_method": false}, "notes_on_the_results": {"notes": ["Two bands of one spin meet at the conduction bottom, to within 5 meV.", "Three bands of one spin meet at the valence top, to within 5 meV.", "The remaining notes are on the crystal's structure and ground state.", "The magnetic order is undecided, since the lowest states are too close to rank with confidence. The spins lie 8.8 Å or more apart and hardly couple, so they would be paramagnetic at all but the lowest temperatures.", "The gap depends on the order: in r²SCAN+U and on the same k-points, another state, with opposed spins and no net moment, has a gap that is 0.12 eV wider."], "on_the_method": {"known_error": "We have no test on magnets or on bands as narrow as its electrons', whose masses depend strongly on the functional and the U, and whose real carriers often hop as small polarons."}}, "run_times": {"this_property": ["r²SCAN+U single point with band energies, 6 runs (33 atoms, 128 k-points, spin-polarised): from 28 s (bands at 11 k-points) to 8.0 min (bands at 320 k-points) on 16 vCPUs (AMD EPYC), summing to 20 min.", "BoltzTraP2, band interpolation and Boltzmann transport (33 atoms, 14 bands, 120 irreducible k-points): 4 s on 4 vCPUs (AMD EPYC).", "Together these used 5.2 vCPU-hours."]}}